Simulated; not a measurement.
{"formula": "CsKSnSeS2", "space_group": "C2/m", "property": "band gap under pressure", "method": {"name": "r²SCAN+rVV10, from cells of slightly less and more volume with the shape and atoms relaxed, at 0 K", "program": "dft", "known_error": "In our tests of r²SCAN on nine mostly stiff crystals without moments, the gap's dE/d ln V was on average 1.0 eV from the measured one and its dE/dP 7 meV per GPa, though a soft crystal's error per GPa can be many times that."}, "notes": ["The slopes leave out spin–orbit coupling, which can change them.", "The remaining notes are on the crystal's structure and ground state.", "The gap in r²SCAN+rVV10 is typically 20 to 30% too narrow, by our tests."], "caution": "Some of these results are doubtful; see the notes after them.", "structure": {"cell": {"a": 14.072, "b": 7.042, "c": 10.236, "beta": 127.69}, "sites": [["Cs", "4i", 0.2027, 0, 0.8342], ["K", "4i", 0.4212, 0, 0.6336], ["Sn", "4i", 0.1294, 0, 0.1973], ["Se", "4i", 0.1237, 0, 0.4326], ["S", "4g", 0, 0.2568, 0], ["S", "4i", 0.3168, 0, 0.2514]], "relaxed_in": "r²SCAN+rVV10", "starting_structure": "a calculated one from the Open Quantum Materials Database"}, "values": {"gap_slope_with_pressure_meV_per_GPa": 62.8, "gap_slope_with_log_volume_eV": -1.07, "least_direct_gap_slope_with_log_volume_eV": -0.16, "hydrostatic_bulk_modulus_GPa": 17.0}, "ground_state": {"method": "r²SCAN+rVV10", "program": "dft", "energy_above_hull_meV_per_atom": 0, "band_gap_eV": 2.45, "band_gap_with_spin_orbit_eV": 2.42, "magnetic_order": "none"}, "notes_on_the_results": {"notes": ["With 2% less and more volume (steps of 0.02 in ln V), and the shape and atoms relaxed, the pressure changes by +0.36 and −0.32 GPa, which is a bulk modulus of 17.0 GPa. Each 1% of volume changes a by 0.30%, b by 0.37% and c by 0.35%, and the angles too.", "The r²SCAN+rVV10 gap changes by +21 meV when squeezed and by −22 meV when stretched, so dE/d ln V is −1.07 eV and dE/dP is 62.8 meV per GPa.", "The least direct gap changes by +2 meV when squeezed and by −4 meV when stretched, so its dE/d ln V is −0.16 eV and its dE/dP is 9.7 meV per GPa.", "A slope of under 1 eV in the volume is within the method's error, so even its sign is unsure.", "The remaining notes are on the crystal's structure and ground state.", "The crystal's relaxation began in space group P-1 with 12 atoms in the primitive cell, and ended within 0.03 Å of the higher symmetry of space group C2/m."]}, "run_times": {"this_property": ["r²SCAN+rVV10 relaxation in a fixed cell, 9 runs (12 atoms, 120 k-points): from 12 s (3 steps) to 76 s (5 steps) on 16 vCPUs, summing to 5.2 min.", "r²SCAN+rVV10 single point with band energies, 3 runs (12 atoms, 36 k-points): from 10 s (bands at 48 k-points) to 43 s (bands at 73 k-points) on 16 vCPUs (Intel Xeon), summing to 66 s.", "Together these used 1.7 vCPU-hours."]}}